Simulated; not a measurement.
{"formula": "SrTa4O11", "space_group": "P6_322", "property": "orbital make-up of the electronic states", "method": {"name": "r²SCAN, with Löwdin's projections of the states", "program": "our DFT code", "known_error": "In our tests on 61 crystals, our DFT code and VASP agreed within 0.05 eV on a centre and 1 point on a share nine times in ten, but another choice of orbitals often changes a share by 10 to 60% of itself, and typically moves a centre by 0.1 eV, or by 0.3 for an early metal's d and 0.7 for a metal's p."}, "notes": ["Our DFT code projects the states on free atoms' orbitals, made orthogonal by Löwdin's method, and our own script averages over energy, so counts and shares are approximate.", "A shell's centre is the mean energy of the middle 80% of its filled states, over all its element's atoms, and its marks are the means around their 10% and 90% points. Its count includes its share of the bonds, so a formally empty shell has one too.", "What a shell has below the lowest energy that is counted, as in the 2s bands of N, O and F, is left out, so its count can be short.", "Energies are from the valence-band top, and states are counted down to −12 eV. A shell may have gaps between its marks, so its centre is a mean and needn't be a level. Weight in a distant band can pull a mark far out, and the centre too.", "The shares of the highest filled and the lowest empty state are means over any states that are degenerate with them. Those within 0.3 eV can differ, since a flatter band nearby can outweigh that state.", "The rest of the states lies in shells that aren't named, such as most elements' outer s, or in no orbital, as between the atoms. Most metals' empty p shells aren't projected on, so their neighbours' counts and shares take in part of that weight.", "The empty d shell of Sr is projected on for the shares, and not for the counts.", "The d shell of Sr is wide enough to take in part of the neighbours' states, so its weight in the filled states can be too high.", "These states are calculated without spin–orbit coupling, which would split Ta 5d.", "The remaining notes are on the crystal's structure and ground state.", "In a wide-gap oxide of Ti, V, Nb, Ta, Mo or W, the gap in r²SCAN is typically 0 to 15% below the measured edge of absorption, by our tests.", "With spin–orbit coupling a gap in r²SCAN is usually too narrow, so it needn't be nearer the real one than the gap without."], "values": {"filled_shells": {"Ta 5d": {"electrons_per_atom": 2.3, "centre_eV": -3.6, "lower_mark_eV": -5.2, "upper_mark_eV": -1.5}, "O 2p": {"electrons_per_atom": 4.9, "centre_eV": -2.21, "lower_mark_eV": -4.8, "upper_mark_eV": -0.4}}, "shares_within_0.3_eV_of_the_valence_band_top_percent": {"O 2p": 96, "Ta 5d": 2, "the rest": 2}, "shares_within_0.3_eV_of_the_conduction_band_bottom_percent": {"Ta 5d": 85, "O 2p": 11, "Sr 4d": 1, "the rest": 3}, "shares_of_the_highest_filled_state_percent": {"O 2p": 97, "Ta 5d": 1, "the rest": 2}, "shares_of_the_lowest_empty_state_percent": {"Ta 5d": 88, "O 2p": 10, "the rest": 2}}, "structure": {"cell": {"a": 6.263, "c": 12.356}, "sites": [["Sr", "2c", "1/3", "2/3", 0.25], ["Ta", "2d", "1/3", "2/3", 0.75], ["Ta", "6g", 0.6433, 0, 0], ["O", "4f", "1/3", "2/3", 0.0342], ["O", "6g", 0.2448, 0, 0], ["O", "12i", 0.0624, 0.4343, 0.6542]], "relaxed_in": "r²SCAN", "starting_structure": "a measured one from the Crystallography Open Database"}, "ground_state": {"method": "r²SCAN", "program": "our DFT code", "energy_above_hull_meV_per_atom": 0, "magnetic_order": "none"}, "run_times": {"this_property": ["Our DFT code, r²SCAN single point with density of states, 2 runs (32 atoms, 75 k-points, 500-point k-mesh for the density of states): 60 to 66 s each on 16 vCPUs (AMD EPYC).", "Of these, the runs added for the analysis of the shells used 18 vCPU-minutes.", "Of these, the runs added for the analysis of the band edges used 16 vCPU-minutes."]}}